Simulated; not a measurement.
{"formula": "ZnCrSF5", "space_group": "P1", "property": "infrared spectrum", "method": {"name": "r²SCAN+U (U = 1 eV on Cr), from the harmonic vibrations at Γ and the Born charges, with those charges from Berry phases, and with the electronic permittivity in HSE06", "program": "dft", "known_error": "In our tests of r²SCAN on 200 measured infrared and Raman lines of 41 crystals, half of the frequencies were within 1.6% and nine in ten within 7%, soft ones worst, but no intensity was compared with a measurement; none of those tests was on a magnet."}, "notes": ["In our tests HSE06's electronic permittivity was 5% below the measured one in MnO, and 7 to 25% below PBEsol+U's in four oxides.", "By symmetry, the optical modes are 45A, seen in both Raman and infrared spectra.", "Only a few kinds of bond are examined in naming a mode's motion, so it may also stretch others.", "The lines are at their harmonic, transverse frequencies. Stability away from Γ wasn't calculated. Intensities are areas, averaged over directions and for a mole of the formula as it's written. A relative one has the largest as 100. Only the main shares of the kinetic energy are given.", "The remaining notes are on the crystal's structure and ground state.", "In our tests on five chlorides and bromides, the gap in r²SCAN with a U was up to 1.5 eV too narrow. We have tested no fluoride, whose gap may be several eV too narrow.", "r²SCAN+U can choose the wrong magnetic order, or give one to a crystal that really has none."], "caution": "Some of these results are doubtful; see the notes after them.", "values": {"infrared_active_lines": 45, "strongest_line_cm-1": 539, "its_intensity_km_per_mol": 498, "total_intensity_km_per_mol": 2223, "highest_polar_longitudinal_frequency_cm-1": 650, "lines": [{"frequency_cm-1": 74, "symmetry": "A", "relative_intensity": 1, "raman_active": true, "kinetic_energy": "F 70%"}, {"frequency_cm-1": 77, "symmetry": "A", "relative_intensity": 3, "raman_active": true, "kinetic_energy": "F 58%, Zn 34%"}, {"frequency_cm-1": 88, "symmetry": "A", "relative_intensity": 0, "raman_active": true, "kinetic_energy": "Zn 56%, F 28%"}, {"frequency_cm-1": 95, "symmetry": "A", "relative_intensity": 0, "raman_active": true, "kinetic_energy": "Zn 44%, F 34%"}, {"frequency_cm-1": 108, "symmetry": "A", "relative_intensity": 0, "raman_active": true, "kinetic_energy": "S 48%, F 27%, Zn 16%"}, {"frequency_cm-1": 120, "symmetry": "A", "relative_intensity": 5, "raman_active": true, "kinetic_energy": "F 39%, Zn 29%, S 24%"}, {"frequency_cm-1": 124, "symmetry": "A", "relative_intensity": 2, "raman_active": true, "kinetic_energy": "F 43%, Zn 37%"}, {"frequency_cm-1": 133, "symmetry": "A", "relative_intensity": 0, "raman_active": true, "kinetic_energy": "S 45%, F 38%"}, {"frequency_cm-1": 146, "symmetry": "A", "relative_intensity": 2, "raman_active": true, "kinetic_energy": "F 49%, Zn 20%, S 16%"}, {"frequency_cm-1": 150, "symmetry": "A", "relative_intensity": 0, "raman_active": true, "kinetic_energy": "F 72%, Zn 20%"}, {"frequency_cm-1": 157, "symmetry": "A", "relative_intensity": 5, "raman_active": true, "kinetic_energy": "F 71%"}, {"frequency_cm-1": 171, "symmetry": "A", "relative_intensity": 3, "raman_active": true, "kinetic_energy": "F 77%, Zn 17%"}, {"frequency_cm-1": 180, "symmetry": "A", "relative_intensity": 4, "raman_active": true, "kinetic_energy": "F 57%, Zn 28%"}, {"frequency_cm-1": 182, "symmetry": "A", "relative_intensity": 5, "raman_active": true, "kinetic_energy": "F 68%, Zn 17%"}, {"frequency_cm-1": 200, "symmetry": "A", "relative_intensity": 2, "raman_active": true, "kinetic_energy": "F 83%"}, {"frequency_cm-1": 204, "symmetry": "A", "relative_intensity": 3, "raman_active": true, "kinetic_energy": "F 55%, S 25%, Cr 16%"}, {"frequency_cm-1": 212, "symmetry": "A", "relative_intensity": 0, "raman_active": true, "kinetic_energy": "F 90%"}, {"frequency_cm-1": 227, "symmetry": "A", "relative_intensity": 2, "raman_active": true, "kinetic_energy": "F 82%"}, {"frequency_cm-1": 230, "symmetry": "A", "relative_intensity": 0, "raman_active": true, "kinetic_energy": "F 59%, S 21%"}, {"frequency_cm-1": 236, "symmetry": "A", "relative_intensity": 10, "raman_active": true, "kinetic_energy": "F 59%, S 21%"}, {"frequency_cm-1": 248, "symmetry": "A", "relative_intensity": 0, "raman_active": true, "kinetic_energy": "F 68%, S 20%"}, {"frequency_cm-1": 258, "symmetry": "A", "relative_intensity": 5, "raman_active": true, "kinetic_energy": "F 56%, S 25%"}, {"frequency_cm-1": 268, "symmetry": "A", "relative_intensity": 4, "raman_active": true, "kinetic_energy": "F 72%, S 18%"}, {"frequency_cm-1": 284, "symmetry": "A", "relative_intensity": 0, "raman_active": true, "kinetic_energy": "F 80%"}, {"frequency_cm-1": 302, "symmetry": "A", "relative_intensity": 11, "raman_active": true, "kinetic_energy": "S 49%, F 48%"}, {"frequency_cm-1": 313, "symmetry": "A", "relative_intensity": 1, "raman_active": true, "kinetic_energy": "F 77%"}, {"frequency_cm-1": 327, "symmetry": "A", "relative_intensity": 8, "raman_active": true, "kinetic_energy": "F 72%, S 25%"}, {"frequency_cm-1": 342, "symmetry": "A", "relative_intensity": 6, "raman_active": true, "kinetic_energy": "F 71%, S 20%"}, {"frequency_cm-1": 355, "symmetry": "A", "relative_intensity": 0, "raman_active": true, "kinetic_energy": "F 90%"}, {"frequency_cm-1": 358, "symmetry": "A", "relative_intensity": 12, "raman_active": true, "kinetic_energy": "F 80%"}, {"frequency_cm-1": 367, "symmetry": "A", "relative_intensity": 17, "raman_active": true, "kinetic_energy": "F 55%, Cr 23%, Zn 22%", "motion": "stretches Zn–F"}, {"frequency_cm-1": 382, "symmetry": "A", "relative_intensity": 14, "raman_active": true, "kinetic_energy": "F 71%, Zn 19%", "motion": "stretches Zn–F"}, {"frequency_cm-1": 392, "symmetry": "A", "relative_intensity": 3, "raman_active": true, "kinetic_energy": "F 74%, Zn 17%", "motion": "stretches Zn–F"}, {"frequency_cm-1": 415, "symmetry": "A", "relative_intensity": 7, "raman_active": true, "kinetic_energy": "F 73%, Cr 19%", "motion": "stretches Cr–F and Zn–F"}, {"frequency_cm-1": 454, "symmetry": "A", "relative_intensity": 2, "raman_active": true, "kinetic_energy": "F 86%", "motion": "stretches Cr–F"}, {"frequency_cm-1": 476, "symmetry": "A", "relative_intensity": 1, "raman_active": true, "kinetic_energy": "F 58%, Cr 41%", "motion": "stretches Cr–F"}, {"frequency_cm-1": 478, "symmetry": "A", "relative_intensity": 57, "raman_active": true, "kinetic_energy": "F 52%, Cr 48%", "motion": "stretches Cr–F"}, {"frequency_cm-1": 483, "symmetry": "A", "relative_intensity": 11, "raman_active": true, "kinetic_energy": "F 72%, Cr 25%", "motion": "stretches Cr–F"}, {"frequency_cm-1": 520, "symmetry": "A", "relative_intensity": 88, "raman_active": true, "kinetic_energy": "F 57%, Cr 43%", "motion": "stretches Cr–F"}, {"frequency_cm-1": 525, "symmetry": "A", "relative_intensity": 27, "raman_active": true, "kinetic_energy": "F 76%, Cr 22%", "motion": "stretches Cr–F"}, {"frequency_cm-1": 539, "symmetry": "A", "relative_intensity": 100, "raman_active": true, "kinetic_energy": "F 74%, Cr 26%", "motion": "stretches Cr–F"}, {"frequency_cm-1": 547, "symmetry": "A", "relative_intensity": 9, "raman_active": true, "kinetic_energy": "F 66%, Cr 33%", "motion": "stretches Cr–F"}, {"frequency_cm-1": 569, "symmetry": "A", "relative_intensity": 8, "raman_active": true, "kinetic_energy": "F 96%", "motion": "stretches Cr–F and Zn–F"}, {"frequency_cm-1": 610, "symmetry": "A", "relative_intensity": 0, "raman_active": true, "kinetic_energy": "F 99%", "motion": "stretches Cr–F"}, {"frequency_cm-1": 643, "symmetry": "A", "relative_intensity": 3, "raman_active": true, "kinetic_energy": "S 97%"}]}, "structure": {"cell": {"a": 6.148, "b": 6.894, "c": 7.156, "alpha": 62.41, "beta": 79.26, "gamma": 95.75}, "sites": [["Zn", "1a", 0, 0, 0], ["Zn", "1a", 0.4246, 0.3697, 0.3742], ["Cr", "1a", 0.9195, 0.4895, -0.0137], ["Cr", "1a", 0.9191, 0.4747, 0.4943], ["S", "1a", 0.2342, 0.0715, 0.3584], ["S", "1a", 0.3343, 0.177, 0.0483], ["F", "1a", 0.2426, 0.5816, 0.3863], ["F", "1a", 0.2197, 0.4447, 0.8927], ["F", "1a", 0.6333, 0.5423, 0.0818], ["F", "1a", 0.5989, 0.3447, 0.5787], ["F", "1a", 0.8579, 0.7472, 0.2931], ["F", "1a", 0.8826, 0.5793, 0.7012], ["F", "1a", 0.8085, 0.1845, 0.0739], ["F", "1a", 1.063, 0.7872, -0.1019], ["F", "1a", 0.9484, 0.3821, 0.2781], ["F", "1a", 0.9916, 0.2019, 0.692]], "relaxed_in": "r²SCAN+U (U = 1 eV on Cr)", "starting_structure": "a calculated one from the Alexandria database"}, "ground_state": {"method": "r²SCAN+U", "program": "dft", "energy_above_hull_meV_per_atom": 175, "magnetic_order": "ferrimagnetic"}, "notes_on_the_results": {"notes": ["The second strongest line, at 520 cm⁻¹, is 88% as strong as the strongest, so a small error could make them change places.", "The Born charges, as means over directions and each element's atoms, are 2.15 for Zn, 3.18 for Cr, 0.30 for S and −1.13 for F. A line's dipole needn't follow from the mean Born charges, since their principal values run from 1.30 to 2.80 for Zn, from −0.58 to 1.86 for S and from −2.48 to −0.26 for F.", "The remaining notes are on the crystal's structure and ground state.", "The crystal's relaxation moved far from the starting structure.", "Its opposed Cr moments are equal, as in an antiferromagnet, and it counts as ferrimagnetic only because no symmetry relates their sites."]}, "run_times": {"this_property": ["r²SCAN+U finite-difference Γ-point phonons with their ground state (16 atoms, 64 k-points, spin-polarised): 12 min on 16 vCPUs (AMD EPYC).", "r²SCAN+U single point with Berry-phase polarisation, 97 runs (16 atoms, 100 k-points, spin-polarised): 19 to 49 s each on 16 vCPUs (AMD EPYC), summing to 44 min.", "HSE06 single point (16 atoms, 3×3×3 k-mesh, spin-polarised): 48 s on 16 vCPUs (AMD EPYC).", "HSE06 DFPT permittivity and Born charges with their ground state (16 atoms, 3×3×3 k-mesh, further k-points of its own for the field's response, spin-polarised): 4.3 min on 32 vCPUs (AMD EPYC).", "Together these used 17 vCPU-hours."]}}